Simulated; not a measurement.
{"formula": "Hf2NbRh", "space_group": "P4/mmm", "property": "electric field gradients and quadrupole couplings", "method": {"name": "r²SCAN", "program": "dft", "known_error": "In our tests on 74 crystals, none a known magnet or with a U, 83 quadrupole couplings lay typically 10% from the measured ones, but small ones can be far off, and in four salts with nearly degenerate d orbitals Fe's Mössbauer splittings were mostly 1.6 to 3 times too large."}, "notes": ["The gradients are for atoms at rest. Vzz is the tensor's principal value of largest size. A coupling is the size of eQVzz/h, for the isotope's tabulated quadrupole moment Q (Stone, IAEA, INDC(NDS)-0833, 2021).", "Spin–orbit coupling is left out, which can move the gradients at and beside Hf. In our tests it moved some heavy elements' by next to nothing, and Bi's in Bi₂Se₃ by over half.", "The gradients are those of the magnetic state, whose order, uneven filling of the orbitals or slight distortion can give a site a gradient or an asymmetry that the structure's symmetry forbids. Where it makes a site's atoms differ, the largest is given. An NQR line leaves out the hyperfine field of that order, which would split it."], "caution": "Some of these results are doubtful; see the notes after them.", "values": {"sites": {"Hf": {"Vzz_1e21_V_per_m2": 2.57, "asymmetry": 0.0, "isotope": "177Hf", "quadrupole_coupling_size_MHz": 210, "highest_NQR_line_MHz": 44.9}, "Nb": {"Vzz_1e21_V_per_m2": 8.55, "asymmetry": 0.0, "Vzz_axis": "along c", "isotope": "93Nb", "quadrupole_coupling_size_MHz": 66.2, "highest_NQR_line_MHz": 11.0}, "Rh": {"Vzz_1e21_V_per_m2": -6.26, "asymmetry": 0.0}}}, "structure": {"cell": {"a": 3.273, "c": 6.895}, "sites": [["Hf", "2g", 0, 0, 0.2645], ["Nb", "1c", 0.5, 0.5, 0], ["Rh", "1d", 0.5, 0.5, 0.5]], "relaxed_in": "r²SCAN", "starting_structure": "a calculated one from the Alexandria database"}, "ground_state": {"method": "r²SCAN", "program": "dft", "energy_above_hull_meV_per_atom": 32, "magnetic_order": "antiferromagnetic", "kind_of_order_is_decided_in_this_method": false}, "notes_on_the_results": {"notes": ["By Löwdin's projections, Nb's d orbitals hold 4.43 electrons, and dxy + dx²−y² − (dxz + dyz)/2 − dz² is −0.08, with z along the axis of Vzz. These counts move charge from anions to cations, so they compare only between sites with like neighbours, and to about 0.03 electron. A positive imbalance makes Vzz more positive, but uneven p orbitals, which aren't counted, often outweigh it.", "At Hf and Rh, a coarser mesh of k-points may change the gradient by up to a quarter, or by 0.04 × 10²¹ V/m² where it is small.", "The remaining notes are on the crystal's structure and ground state.", "The magnetic order is undecided, since the lowest states are too close to rank with confidence. DFT often gives a metal weak moments that the real one lacks, so this one's may not be real."]}, "run_times": {"this_property": ["r²SCAN single point with electric field gradients, 2 runs (8 atoms, spin-polarised): 31 s (1,200 k-points) and 57 s (2,592 k-points) on 16 vCPUs (AMD EPYC).", "r²SCAN single point (8 atoms, 1,400 k-points, spin-polarised): 45 s on 16 vCPUs (AMD EPYC).", "Together these used 35 vCPU-minutes."]}}